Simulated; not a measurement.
{"formula": "Dy2AuAl6Si4", "space_group": "R-3m", "property": "electric field gradients and quadrupole couplings", "method": {"name": "r²SCAN", "program": "our DFT code", "known_error": "These runs use's own PAW data, which differ from the ground state's."}, "notes": ["The gradients are for atoms at rest. Vzz is the tensor's principal value of largest size. A coupling is the size of eQVzz/h, for the isotope's tabulated quadrupole moment Q (Stone, IAEA, INDC(NDS)-0833, 2021). A site's number counts its element's sites in the structure's order.", "Spin–orbit coupling is left out, which can move the gradients at and beside Au. In our tests it moved some heavy elements' by next to nothing, and Bi's in Bi₂Se₃ by over half.", "In our tests on five metals of lanthanides with 4f in the core, each relaxed in both codes, our DFT code's and VASP's gradients at atoms other than the lanthanide and Pt differed by up to a quarter, and small ones and their asymmetries by more.", "Any hyperfine field from the 4f moments of Dy is left out.", "The remaining notes are on the crystal's structure and ground state.", "Dy is calculated as trivalent, with its 4f electrons held in the core, so their moment and levels are left out. Its PAW file is pslibrary's, regenerated with an added f projector that was set by agreement with VASP.", "The ground state's values with spin–orbit coupling are our DFT code's without it, plus the changes that VASP finds in r²SCAN, since our DFT code can't add it with our PAW files that hold 4f electrons in the core."], "structure": {"cell": {"a": 4.179, "c": 50.357}, "sites": [["Dy", "6c", 0, 0, 0.4343], ["Au", "3a", 0, 0, 0], ["Al", "6c", 0, 0, 0.0516], ["Al", "6c", 0, 0, 0.1852], ["Al", "6c", 0, 0, 0.317], ["Si", "6c", 0, 0, 0.1352], ["Si", "6c", 0, 0, 0.2661]], "relaxed_in": "r²SCAN", "starting_structure": "a measured one from the Crystallography Open Database"}, "values": {"sites": {"Dy": {"Vzz_1e21_V_per_m2": null}, "Au": {"Vzz_1e21_V_per_m2": 8.02, "asymmetry": 0.0, "Vzz_axis": "along c (towards a neighbouring Al)", "isotope": "197Au", "quadrupole_coupling_size_MHz": 106, "highest_NQR_line_MHz": 53.0}, "Al1": {"Vzz_1e21_V_per_m2": -1.04, "asymmetry": 0.0, "isotope": "27Al", "quadrupole_coupling_size_MHz": 3.68, "highest_NQR_line_MHz": 1.1}, "Al2": {"Vzz_1e21_V_per_m2": -0.32, "asymmetry": 0.0, "isotope": "27Al", "quadrupole_coupling_size_MHz": 1.12, "highest_NQR_line_MHz": 0.337}, "Al3": {"Vzz_1e21_V_per_m2": 1.19, "asymmetry": 0.0, "isotope": "27Al", "quadrupole_coupling_size_MHz": 4.21, "highest_NQR_line_MHz": 1.26}, "Si1": {"Vzz_1e21_V_per_m2": -0.71, "asymmetry": 0.0}, "Si2": {"Vzz_1e21_V_per_m2": -1.25, "asymmetry": 0.0}}}, "ground_state": {"method": "r²SCAN", "program": "our DFT code", "energy_above_hull_meV_per_atom": 0, "magnetic_order_without_4f_moments": "none"}, "notes_on_the_results": {"notes": ["In 10²¹ V/m², Vzz comes out as −0.31 (asymmetry 0.00) at Dy. That isn't given as a value, since the 4f electrons are frozen as a round shell, which leaves out their own gradient.", "By Löwdin's projections in our DFT code, Au's d orbitals hold 9.47 electrons, and dxy + dx²−y² − (dxz + dyz)/2 − dz² is +0.01, with z along the axis of Vzz. These counts move charge from anions to cations, so they compare only between sites with like neighbours, and to about 0.03 electron. A positive imbalance makes Vzz more positive, but uneven p orbitals, which aren't counted, often outweigh it.", "The gradient at Au is less sure than the known error says. Those of linear gold(I) were 11 to 38% too small, and those of square-planar gold(III) up to 1.9 mm/s off, most of all where the measured one is near zero.", "At Al1, Al2, Al3, Si1 and Si2, a coarser mesh of k-points may change the gradient by up to a quarter, or by 0.04 × 10²¹ V/m² where it is small."]}, "run_times": {"this_property": ["Our DFT code, r²SCAN single point with electric field gradients (13 atoms, 675 k-points): 57 s on 4 vCPUs (Intel Xeon).", "Our DFT code, r²SCAN single point with electric field gradients on a coarser k-mesh as a check (13 atoms, 361 k-points): 12 s on 4 vCPUs (Intel Xeon).", "Our DFT code, r²SCAN single point (13 atoms, 361 k-points): 43 s on 4 vCPUs (Intel Xeon).", "Together these used 7.5 vCPU-minutes."]}}